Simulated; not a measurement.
{"formula": "CsNa2CeI6", "space_group": "R3", "property": "effective masses", "method": {"name": "r²SCAN+U without spin–orbit coupling or phonons, as the bare bands' conductivity masses, averaged over each edge's carriers at 300 K", "program": "The DFT code and BoltzTraP2 26.3.1"}, "notes": ["A carrier's mass is the harmonic mean over directions.", "The distance to the next band is the least at one k-point, among the states within 0.1 eV of the edge.", "A density-of-states mass is that of one band with both spins which would hold as many carriers.", "Spin–orbit coupling on its heavy atoms can change the masses markedly.", "The moments are held in their order, which a real crystal may have lost at 300 K. Another order, even of nearly the same energy, can halve or double a heavy mass.", "Values are capped at 50 mₑ. A heavier mass is only rough, and the interpolation's noise can make it far too light.", "These masses can depend strongly on the U, and with the same U two codes differed by a quarter in one of our tests. Real carriers in such a crystal may hop as small polarons, which are left out.", "Coordinates of k are in the reciprocal axes of the conventional cell.", "The remaining notes are on the crystal's structure and ground state.", "In our tests on UO₂, CeO₂ and CeF₃, the gap in r²SCAN+U was about 1 to 3 eV too narrow (against the measured gaps in Chen and Kaltsoyannis, J. Phys. Chem. C 126, 11426, 2022; Lukens et al., Chemical Science, 2023; and Itoh et al., Journal of Luminescence, 2009).", "r²SCAN+U can choose the wrong magnetic order, or give one to a crystal that really has none."], "caution": "Some of these results are doubtful; see the notes after them.", "structure": {"cell": {"a": 8.314, "c": 22.78}, "sites": [["Cs", "3a", 0, 0, 0], ["Na", "3a", 0, 0, 0.2033], ["Na", "3a", 0, 0, 0.7213], ["Ce", "3a", 0, 0, 0.5318], ["I", "9b", 0.004, 0.3368, 0.1271], ["I", "9b", 0.1034, 0.7615, 0.2886]], "relaxed_in": "r²SCAN+U (U = 1 eV on Ce)", "starting_structure": "a calculated one from the Alexandria database"}, "values": {"electron_mass_mₑ": "over 50", "electron_masses_by_direction_mₑ": {"in the ab plane": "over 50", "along c": "over 50"}, "electron_density_of_states_mass_mₑ": 30, "effective_density_of_conduction_states_at_300_K_per_cm3": 4e+21, "conduction_bottom_at": "zone-boundary point k = (0, 0, 1.5)", "distance_to_the_next_conduction_band_of_its_spin_eV": 0.0, "distance_to_the_conduction_bottom_of_the_other_spin_eV": 0.89, "hole_mass_mₑ": "over 50", "hole_masses_by_direction_mₑ": {"in the ab plane": "over 50", "along c": "over 50"}, "hole_density_of_states_mass_mₑ": 19, "effective_density_of_valence_states_at_300_K_per_cm3": 2e+21, "valence_top_at": "zone-boundary point k = (0.5, 0, 0.5)", "distance_to_the_next_valence_band_of_its_spin_eV": 0.45, "distance_to_the_valence_top_of_the_other_spin_eV": 0.45}, "ground_state": {"method": "r²SCAN+U", "program": "dft", "energy_above_hull_meV_per_atom": 29, "magnetic_order": "ferromagnetic", "kind_of_order_is_decided_in_this_method": false}, "notes_on_the_results": {"notes": ["The conduction band comes within 0.02 eV of its bottom at the zone-boundary point k = (0, 0.5, 1) too.", "Electrons, whose edge lies at the zone-boundary point k = (0, 0, 1.5): 390 mₑ in the ab plane and 540 along c, with a harmonic mean of 430. Their band comes within 0.02 eV of that edge at the zone-boundary point k = (0, 0.5, 1), where the gap counts as direct. Their density-of-states mass, that of one band with both spins which would hold as many carriers as all their valleys do, is 29.5 mₑ. At the edge's own wavevector, the next band of its spin lies 0.03 eV higher. Among the states within 0.1 eV of the edge, that vertical distance falls to zero. The other spin's edge lies about 0.89 eV higher.", "The valence band comes within 0.02 eV of its top at the zone-boundary point k = (0, 0.5, 1) too.", "Holes, whose edge lies at the zone-boundary point k = (0.5, 0, 0.5): 2200 mₑ in the ab plane and 51000 along c, with a harmonic mean of 3200. Their band comes within 0.02 eV of that edge at the zone-boundary point k = (0, 0.5, 1), where the gap counts as direct. Their density-of-states mass, that of one band with both spins which would hold as many carriers as all their valleys do, is 18.7 mₑ. At the edge's own wavevector, the next band of its spin lies 0.50 eV lower. Among the states within 0.1 eV of the edge, that vertical distance falls to about 0.45 eV. The other spin's edge lies about 0.45 eV lower.", "The gap of these bands, 2.11 eV, is well under HSE06's, 4.19, so their edges may be other states than the real ones, or have other shapes.", "The conduction band may be cerium's 4f, which r²SCAN misplaces.", "A check of the slopes at some points suggests that the interpolation makes the electrons about 11% too heavy.", "The remaining notes are on the crystal's structure and ground state.", "The magnetic order is undecided, since the lowest states are too close to rank with confidence. The spins lie 8.3 Å or more apart and hardly couple, so they would be paramagnetic at all but the lowest temperatures."], "on_the_method": {"known_error": "We have no test on magnets or on bands as narrow as its electrons' and holes', whose masses depend strongly on the functional and the U, and whose real carriers often hop as small polarons."}}, "run_times": {"this_property": ["r²SCAN+U single point with band energies, 5 runs (10 atoms, 108 k-points, spin-polarised): from 2.3 min (bands at 40 k-points) to 5.9 min (bands at 320 k-points) on 16 vCPUs (Intel Xeon), summing to 20 min.", "BoltzTraP2, band interpolation and Boltzmann transport (10 atoms, 8 bands, 23 irreducible k-points): 3 s on 4 vCPUs (AMD EPYC).", "Together these used 5.2 vCPU-hours."]}}